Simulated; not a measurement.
{"formula": "Ca2SiSe4", "space_group": "Ama2", "property": "lattice thermal conductivity", "of": {"temperature_K": 600}, "method": {"name": "the phonons' Boltzmann equation with three-phonon, four-phonon and isotope scattering, and wave-like tunnelling between branches, on forces from r²SCAN+rVV10", "program": "The DFT code, phono3py 4.13 and FourPhonon 1.3, with our own scripts for the force constants", "known_error": "In our tests near 300 K, some in PBEsol, crystals that were too anharmonic for this method or had imaginary modes came out at 0.3 to 4 times the measured value."}, "notes": ["The crystal is taken as perfectly ordered, and any mixing of its elements on one kind of site, as in a solid solution, would usually lower the conductivity, and greatly if their masses differ widely.", "An element's sites are numbered in the order in which the structure lists them.", "Wavevectors q are in the reciprocal axes of the conventional cell. After ≡ comes the shortest equivalent one.", "The remaining notes are on the crystal's structure and ground state.", "The gap in r²SCAN+rVV10 is typically 20 to 30% too narrow, by our tests."], "caution": "Some of these results are doubtful; see the notes after them.", "structure": {"cell": {"a": 9.858, "b": 10.199, "c": 7.123}, "sites": [["Ca", "4a", 0, 0, 0], ["Ca", "4b", 0.25, 0.1943, 0.4416], ["Si", "4b", 0.25, 0.2704, 0.958], ["Se", "4b", 0.25, 0.0742, 0.802], ["Se", "4b", 0.25, 0.4324, 0.7368], ["Se", "8c", 0.0618, 0.2766, 0.1411]], "relaxed_in": "r²SCAN+rVV10", "starting_structure": "a calculated one from the Alexandria database"}, "values": {"conductivity_W_per_m_K": null}, "ground_state": {"method": "r²SCAN+rVV10", "program": "dft", "energy_above_hull_meV_per_atom": 26, "magnetic_order": "none"}, "notes_on_the_results": {"notes": ["The conductivity isn't settled, since at 600 K the calculated widths of its phonons are on average 16.7% of their frequencies, counting none as over 100%, and we trust this perturbation theory only up to 8%. Without four-phonon scattering, whose calculated rates are unsure once they are so high, the mean width would be 10.0%. The fitted force constants give no imaginary phonon.", "The solution itself came to 0.39 W/(m K), as a mean over directions. That and the figures below may be far off, and count as no values. In our tests, crystals that were too anharmonic mostly came out at 0.4 to 0.9 times their measured conductivities, but CuI at 4 times. The force constants were fitted to the forces in 100 randomly displaced supercells, with Born charges found by perturbation theory with r²SCAN.", "By direction, the solution came to 0.38 W/(m K) along a, 0.38 along b and 0.43 along c.", "The heat capacity is 1.59 MJ/(m³ K). In displacements as large as classical thermal motion's, the cubic forces are 25% of the harmonic ones. The strongest bonds set that figure, which says little of a loosely held atom. Over all the modes, most of which carry little heat, the phonons' widths are on average 16.7% of their frequencies, and would be 10.0% without four-phonon scattering. Four-phonon collisions make 33% of the scattering of those that carry the heat.", "Half of the heat is carried by phonons below 70 cm⁻¹, and nine tenths below 406, in a spectrum that reaches 445 and whose widest gap runs from 261 to 399. Half is carried by free paths of over 0.53 nm, in modes that hold 5.1% of the heat capacity. Half is carried by phonons that are faster than 1.2 km/s, and half by those that live longer than 0.53 ps. These medians follow whichever modes still carry the heat, so more scattering can raise them.", "By frequency, in steps of 50 cm⁻¹ from zero, the shares of the heat are 40, 28, 11, 7, 4, 0, 0, 0 and 11%. By branch, counted from the lowest at each wavevector, the first 6 carry 8, 22, 5, 8, 4 and 3%, and the other 36 together 49%.", "These are the 8 modes with the largest shares of the heat on this mesh of 630 wavevectors, each with its number of equivalent wavevectors, its frequency, speed and lifetime, and their joint share: branch 2 at q = (0, 1/5, 1/9), ×4, 20 cm⁻¹, 2.4 km/s, 5.6 ps, 3.6%; branch 2 at q = (0, 0, 1/9), ×2, 12 cm⁻¹, 2.3 km/s, 8.6 ps, 2.5%; branch 2 at q = (0, 1/5, 0), ×2, 15 cm⁻¹, 2.3 km/s, 5.7 ps, 2.3%; branch 2 at q = (1/7, 1/5, 1/9), ×8, 23 cm⁻¹, 2.3 km/s, 2.0 ps, 2.0%; branch 1 at q = (1/7, 0, 0), ×2, 10 cm⁻¹, 2.1 km/s, 9.1 ps, 2.0%; branch 2 at q = (1/7, 0, 0), ×2, 11 cm⁻¹, 2.4 km/s, 5.8 ps, 1.6%; branch 2 at q = (1/7, 0, 1/9), ×4, 16 cm⁻¹, 2.1 km/s, 3.5 ps, 1.5%; branch 1 at q = (1/7, 1/5, 0), ×4, 18 cm⁻¹, 2.2 km/s, 2.4 ps, 1.4%. The modes nearest Γ also stand for the longer waves that the mesh misses, so their shares, and those of the lowest frequencies, depend on the mesh. The four-phonon rates are sampled at random, so the lifetime and share of a mode that is scattered mostly that way can be far off.", "It would be 28% higher without four-phonon scattering, 1% higher with one isotope of each element, and the same by relaxation times. Tunnelling between modes gives 72% of it, or 0.28 W/(m K), which is left out of the shares of the heat above. Our own correction for the longest sound waves, which phono3py's mesh samples poorly, gives 2% of the conductivity. In grains of 100 nm, whose walls scatter every phonon, it is 0.39 W/(m K), or 100% as much. That includes 0.28 W/(m K) of tunnelling, which was calculated again with the walls' scattering added to the modes' widths. Of the heat in those grains, tunnelling aside, half is carried below 73 cm⁻¹ and nine tenths below 408, and the lowest three branches carry 34%. With tunnelling, the conductivity within such a grain is 0.37 W/(m K) along a, 0.37 along b and 0.42 along c. Tunnelling isn't calculated again for the mean values without four-phonon scattering and with one isotope of each element, but is held at 0.28 W/(m K).", "By the fitted force constants, the lowest optical mode at Γ is 33 cm⁻¹, with 60% of its kinetic energy on Se (58% on Se3) and 40% on Ca (37% on Ca2); and the lowest mode of the waves that double the cell, at the zone-boundary point q = (0, 0, 1) ≡ (0, 1, 0), is 16 cm⁻¹, with 53% of its kinetic energy on Se (52% on Se3) and 47% on Ca (40% on Ca2). Under 40 cm⁻¹ the fit can be off by tens of cm⁻¹, and can hide a weak instability. A mode can be low because its atoms are heavy, so these shares needn't show which atom is held most loosely.", "At 600 K its phonons are strongly damped. Heat then also shifts their frequencies, which is left out, and can change the value by a third or more.", "In its harmonic spectrum, by frozen waves, a mode at Γ or on the zone's boundary is too soft, beside the calculation's noise, to be sure of its frequency or that it's real.", "The remaining notes are on the crystal's structure and ground state.", "Another structure of this formula, one from the Materials Project in space group Pnma, lies 17 meV per atom below the crystal."]}, "run_times": {"this_property": ["Drawing of randomly displaced supercells: 2 s on 4 vCPUs (AMD EPYC).", "r²SCAN+rVV10 single point, 104 runs: from 8 s (42 atoms, 2×2×2 k-mesh) to 55 s (70 atoms, 6 k-points) on 16 vCPUs, summing to 47 min.", "r²SCAN DFPT permittivity and Born charges with their ground state (14 atoms, 48 k-points, further k-points of its own for the field's response): 29 s on 16 vCPUs (Intel Xeon).", "phono3py and FourPhonon, phonon Boltzmann transport with three-phonon scattering and randomly sampled four-phonon processes, after a fit of force constants to given forces (14 atoms, 630 three-phonon q-points): 4.3 min on 16 vCPUs (AMD EPYC).", "Together these used 14 vCPU-hours."]}}